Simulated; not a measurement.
{"formula": "PbMg3(CO3)4", "space_group": "R32", "property": "refractive index and optical absorption", "method": {"name": "r²SCAN with spin–orbit coupling, by independent particles, with the shift that would give HSE06's gap without the coupling, and without excitons, local fields or phonons", "program": "dft", "known_error": "In our tests it missed 15 measured gaps of compounds of Tl, Pb or Bi by 0.4 eV on average, mostly too low, and eight refractive indices were 4% too high."}, "notes": ["Each transition is smeared by 0.1 eV, which limits how well an onset is placed.", "Local fields, which are strong in a molecule or a molecular ion, would lower the index most along its bonds, and can halve the birefringence, though they hardly changed a carbonate's.", "The remaining notes are on the crystal's structure and ground state.", "The gap in r²SCAN is typically 20 to 30% too narrow, by our tests.", "With spin–orbit coupling a gap in r²SCAN is usually too narrow, so it needn't be nearer the real one than the gap without."], "values": {"refractive_index_at_long_wavelengths": 1.75, "electronic_permittivity": 3.05, "refractive_index_at_589_nm": 1.77, "refractive_index_at_589_nm_by_polarisation": {"across c": 1.83, "along c": 1.64}, "birefringence_at_long_wavelengths": 0.184, "birefringence_at_589_nm": 0.195, "abbe_number": 43, "onset_of_direct_absorption_at_1_per_μm_eV": 5.25, "onset_above_band_gap_eV": 0.01, "onset_of_direct_absorption_at_10_per_μm_eV": 5.49, "direct_absorption_at_589_nm_per_μm": 0, "efficiency_of_an_ideal_solar_cell_0.5_μm_thick_by_direct_absorption_percent": 0.0}, "structure": {"cell": {"a": 9.604, "c": 7.93}, "sites": [["Pb", "3a", 0, 0, 0], ["Mg", "9d", 0.5473, 0, 0], ["C", "3b", 0, 0, 0.5], ["C", "9e", 0.4522, 0, 0.5], ["O", "9e", 0.5872, 0, 0.5], ["O", "9e", 0.8657, 0, 0.5], ["O", "18f", 0.0119, 0.2138, 0.1926]], "relaxed_in": "r²SCAN", "starting_structure": "a calculated one from the Alexandria database"}, "ground_state": {"method": "r²SCAN", "program": "dft", "energy_above_hull_meV_per_atom": 13, "magnetic_order": "none"}, "notes_on_the_results": {"notes": ["Every transition is moved up by 1.01 eV, which without the coupling would make the least direct gap 6.07 eV, as in HSE06. The coupling narrows r²SCAN's least direct gap by 0.82 eV, to 4.24 eV, which the shift makes 5.25 eV. It narrows r²SCAN's band gap by 0.83 eV, and the same change turns the 6.07 eV in HSE06 into 5.23 eV.", "All polarisations reach 1 per μm together, at 5.25 eV.", "Up to 12 eV, the mean ε₂, smoothed by 0.1 eV, has peaks of 1.3 at 5.8 eV, 4.3 at 8.4 eV and 4.3 at 9.0 eV.", "Without the coupling, by the same functional and shift, absorption would reach 1 per μm at 6.07 eV, which is at its band gap of 6.07 eV; the spread between polarisations would be 0.31 eV; the index at 589 nm would be 1.76; the Abbe number would be 47.9; a film's efficiency would be 0.0%."]}, "run_times": {"this_property": ["r²SCAN single point (20 atoms, 54 k-points): 10 s on 4 vCPUs (Intel Xeon).", "HSE06 single point with band energies (20 atoms, 3×3×3 k-mesh, bands at 4 k-points): 24 s on 16 vCPUs (Intel Xeon).", "r²SCAN+SOC single point with band energies (20 atoms, 54 k-points, with a search for the band edges over many further k-points): 22 s on 16 vCPUs (Intel Xeon).", "r²SCAN+SOC single point with independent-particle optics (20 atoms, 100 k-points, 6,400-point k-mesh for the optics, 234 bands): 16 min on 16 vCPUs (Intel Xeon).", "r²SCAN single point with independent-particle optics (20 atoms, 100 k-points, 6,400-point k-mesh for the optics, 117 bands): 3.1 min on 16 vCPUs (Intel Xeon).", "r²SCAN single point with independent-particle optics (20 atoms, 100 k-points, 117 bands, k·p interpolation between the k-points): 61 s on 4 vCPUs (Intel Xeon).", "Together these used 5.4 vCPU-hours."]}}